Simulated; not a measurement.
{"step": "Rh(cod)(Cp)* + O* → Rh(cyclo[CH2CH2CHCHCH2CHCHCH])(Cp)* + OH*", "covered_by": "O*, 12 in the cell, or 7.6 a nm²", "abbreviations": {"cod": "1,5-cyclooctadiene, C8H12", "Cp": "cyclopentadienyl, C5H5"}, "face": "Rh(111)", "about": "Part of a network of reactions for the thermal atomic layer deposition of Rh on itself. The slab was cut from the crystal at rev-vdW-DF2's lattice (a = 3.811 Å), and is 6.6 Å thick, with its lowest 50% of atoms held. In rev-vdW-DF2's tests of this slab with Cl, CO and an adatom, a finer k-mesh than the energies' moved an energy of adsorption by up to 0.01 eV (0.6%), a wider cell (where the site was the same) by 0.04 eV (2.1%), and more held layers by 0.06 eV (3.0%), where the percentages are of those energies' mean size. The clean slab has no moment in rev-vdW-DF2, but r²SCAN+rVV10 has a magnetic state that is 3 meV an atom lower, which isn't used.", "method": "Plane-wave PAW DFT in our DFT code. rev-vdW-DF2 made the structures and vibrations, from starts that learned potentials proposed, and r²SCAN+rVV10, optB88-vdW and RPBE are single points on those structures. optB88-vdW is close kin to rev-vdW-DF2, so their agreement shows little. RPBE has no dispersion, so it binds large fragments too weakly, to the slab and to each other. A star marks what is adsorbed. Energies are electronic, with no zero-point energy unless they say so. PET-MAD ran with D3 dispersion. The slab is Rh100, with its lowest 50 atoms held, in a cell of 1.57 nm² by 27.5 Å, with a dipole correction. Its k-mesh is 2×2 shifted for structures and 3×3 for energies, which are extrapolated from a Gaussian smearing of 0.2 eV. Each energy had a search for lower electronic states. rev-vdW-DF2's also tested for a magnet, and the other methods have spin only where it found one. In a bond or a structure the slab's atoms are marked (s) and the layer's (l), and z is from the slab's highest atom under the layer alone. Atoms count as bonded within 1.22 times the sum of their covalent radii plus 0.1 Å, and hollows of different stacking aren't told apart. Wavenumbers are with the slab held still, so by the reduced mass the stretch of a bond to one of its atoms is too low, by up to about half where that atom is much the lighter. The layer is held still too, so the stretch of a heavy atom's bond to one of its light atoms can be several times too low. The layer's copies are spectators, and whatever the equation names is added to them. Every structure has that same count, which stay whole on the slab but are arranged anew, and its energy is taken against the layer alone, as its own search arranged it, which needn't be the lowest way. What is added can squeeze the spectators into the rest of a small cell, which can cost more than on a wide face at this coverage. Only a metal atom that is added, bare or in a complex, may bond to spectators, and not if one of its ligands is their like. Any other bond to one counts as another species, and so as another step. Whether such a layer would form, or last at a process's temperature, isn't tested here. Each reactant and product is at its lowest found, in a cell of its own with the whole layer. But Rh(cod)(Cp)* was sought by landing the free molecule, so a lower form may lie behind a barrier. A path may pass through such a form, and the values still count from the given one.", "the_layer_alone_in_rev-vdW-DF2": {"copies_by_their_bonds": {"O to 3 Rh": 12}}, "search": "The learned potential PET-MAD began 18 scans and 40 guesses with the bonds half made, tried tops in 112 further arrangements of the spectators, and refined the lowest. DFT tried 3 of its lowest paths, and a lower one may exist. Moves between sites, of the spectators too, are taken to be faster than the step.", "known_errors": ["Against 15 barriers of small molecules on Ru, Rh, Ir and NiAl, derived from measurements (three are those of functionals that match molecular beams, one of them RPBE), the mean absolute error was 0.41 eV (46% of the mean size) in rev-vdW-DF2, 0.50 (55%) in r²SCAN+rVV10, 0.35 (39%) in optB88-vdW and 0.16 (18%) in RPBE. On average rev-vdW-DF2 put the 7 from the gas 0.56 eV (77%) too low, the 5 splittings on the surface 0.29 eV (31%) too low and the 3 recombinations 0.28 eV (22%) too high. In rev-vdW-DF2, 29 differences between them of over 0.2 eV (0.87 on average) were 58% off, and 86% had the right sign. So rev-vdW-DF2 missed our pass mark (0.2 eV and 25%, with differences under 50% off and 85% right in sign). RPBE met it. Trends between faces are barely tested. No measured case had a halogen, a precursor or a large ligand, or was on Mo or a silicide.", "In all 26 whole reactions that were checked against tabulated enthalpies (of metal halides, carbonyls and RuO₄), all four methods put the way from the gaseous precursor to the film too far uphill, by a mean 1.6 to 1.9 eV a molecule (47% to 57% of the mean size). Their spread doesn't show this error, and how it's shared among the steps is unknown.", "That check is of clean faces. Among spectators only two values were checked, water's binding among O on Ru and CO's barrier to burning among O on Rh (with 0.44 of a layer, against the measured 0.5), and the mean absolute error was 0.18 eV (20% of the mean size) in rev-vdW-DF2, 0.33 (37%) in r²SCAN+rVV10, 0.18 (21%) in optB88-vdW and 0.27 (30%) in RPBE. These are too few for a pass.", "A lower arrangement may exist. A fragment that is no step's reactant has seldom had such a start.", "Of 161 random states and tops on covered faces, a search twice as long from another seed found one lower by over 0.1 eV for 29 (18%), by 1.12 eV at most, and only a higher one for 25. It found one for 1 of the 2 that had none.", "In 14 random cases with no spin in the narrower cells, VASP's r²SCAN+rVV10 gave the saddles' heights over their two ends within 0.008 eV of this program's on average (1.0% of their mean size), and 0.04 eV at worst."], "outcome": "The top is a saddle that was converged on DFT's forces, with a negative curvature along its mode. DFT relaxations from its two sides gave the structures before and after it. Those could stop at 0.05 eV/Å, so either may be a shelf and no true minimum.", "top_above_the_reactants_eV": {"covered": {"rev-vdW-DF2": 0.91, "r²SCAN+rVV10": 1.11, "optB88-vdW": 0.9, "RPBE": 0.56, "range": "0.55 eV, 63% of their mean size (0.21 eV without RPBE)"}, "clean": {"rev-vdW-DF2": 1.38, "r²SCAN+rVV10": 1.43, "optB88-vdW": 1.36, "RPBE": 1.73}}, "rise_of_the_top_from_the_clean_face_eV": {"rev-vdW-DF2": 0.55, "r²SCAN+rVV10": 0.76, "optB88-vdW": 0.32, "RPBE": -0.18, "range": "0.94 eV, 208% of their mean size (0.44 eV without RPBE)", "signs": "differ, but only by RPBE's"}, "rates": {"about": "By transition-state theory, at kT/h over the highest in free energy of the top and the two sides, with no tunnelling, diffusion or count of equivalent paths. Where two fragments meet, a constant is per site, and is to be multiplied by both coverages. The adsorbate's atoms vibrate harmonically on a rigid slab, with imaginary modes and those under 50 cm⁻¹ raised to that, which understates the entropy of what is loosely bound. They leave out the layer's own vibrations and the entropy of its arrangements. The products apart have no energy here, so no rise to them is counted.", "°C": [200, 300, 400], "forward": {"rev-vdW-DF2_zero_point_change_to_the_top_eV": -0.13, "rev-vdW-DF2_prefactor_over_the_top_at_300_°C_per_s": "2.3e+13", "log10_rate_constant_per_s": {"rev-vdW-DF2": [5.0, 6.5, 7.6], "r²SCAN+rVV10": [2.8, 4.7, 6.1], "optB88-vdW": [5.1, 6.6, 7.6], "RPBE": [8.7, 9.6, 10.2], "range": [5.9, 4.9, 4.1], "range_without_RPBE": [2.3, 1.9, 1.5]}}}, "in_rev-vdW-DF2": {"apart": {"Rh(cod)(Cp)*": "C to 1 Rh", "O*": "O to 3 Rh"}, "along_the_path": {"before": {"eV_against_the_top_on_the_structures_mesh": -0.71, "parting_C19–H21_Å": 1.11, "forming_H21–O32_Å": 2.45, "bonded": "O to 3 Rh"}, "top": {"eV_against_the_top_on_the_structures_mesh": 0.0, "parting_C19–H21_Å": 1.37, "forming_H21–O32_Å": 1.21, "bonded": "O to 3 Rh"}, "after": {"eV_against_the_top_on_the_structures_mesh": -0.76, "parting_C19–H21_Å": 2.83, "forming_H21–O32_Å": 0.98, "bonded": "O to 2 Rh"}}, "at_the_top": {"bonds_to_the_slab_Å": {"O32–Rh(s)": [2.03, 2.08, 2.16]}, "own_bonds_Å": {"Rh1–C2": 2.14, "Rh1–C4": 2.16, "C2–C4": 1.42, "C4–C6": 1.52, "C6–C9": 1.53, "Rh1–C12": 2.17, "C9–C12": 1.51, "Rh1–C14": 2.21, "C12–C14": 1.41, "C14–C16": 1.51, "C2–C19": 1.45, "C16–C19": 1.53, "C19–H21": 1.37, "Rh1–C22": 2.29, "Rh1–C24": 2.2, "C22–C24": 1.43, "Rh1–C26": 2.2, "C24–C26": 1.44, "Rh1–C28": 2.22, "C26–C28": 1.43, "Rh1–C30": 2.27, "C22–C30": 1.42, "C28–C30": 1.44, "H21–O32": 1.21}, "bader_charge_e": 0.05, "bader_charges_e": {"Rh1": 0.53, "C2": -0.11, "C4": -0.09, "C6": 0.05, "C9": 0.06, "C12": -0.07, "C14": -0.1, "C16": 0.06, "C19": -0.12, "C22": -0.08, "C24": -0.1, "C26": -0.08, "C28": -0.08, "C30": -0.07, "O32": -0.85}, "work_function_eV": {"the_layer_alone": 6.37, "with_it": 4.31}, "wavenumbers_cm-1": "1210i 21 32 45 49 56 62 91 111 144 165 215 240 277 306 313 330 342 347 356 366 400 433 483 532 556 564 568 594 682 691 767 784 795 799 807 811 823 846 855 859 861 891 914 928 934 957 967 981 986 998 1017 1038 1046 1058 1094 1101 1115 1137 1153 1169 1201 1211 1227 1245 1268 1293 1318 1330 1334 1337 1353 1382 1398 1411 1423 1433 1446 1466 1473 2905 2959 2967 2978 2992 3000 3014 3019 3021 3046 3051 3117 3130 3136 3154 3159", "to_the_nearest_spectators_Å": ["H3–O(l) 2.34", "H7–O(l) 2.38", "H29–O(l) 2.42"], "structure_Å": "Rh1 0.00 0.00 4.86; C2 1.05 -0.23 3.01; H3 0.36 -0.70 2.30; C4 0.90 1.16 3.28; H5 0.10 1.65 2.72; C6 2.03 2.07 3.73; H7 1.91 3.04 3.22; H8 3.00 1.68 3.38; C9 2.01 2.28 5.25; H10 1.32 3.10 5.49; H11 3.00 2.59 5.63; C12 1.53 1.05 5.99; H13 1.10 1.25 6.98; C14 2.00 -0.26 5.78; H15 1.84 -1.00 6.58; C16 2.96 -0.68 4.69; H17 3.55 -1.55 5.02; H18 3.68 0.12 4.46; C19 2.13 -1.08 3.47; H20 1.90 -2.15 3.40; H21 2.95 -0.98 2.37; C22 -1.54 -1.44 5.74; H23 -1.29 -2.42 6.15; C24 -1.51 -0.20 6.45; H25 -1.27 -0.08 7.51; C26 -1.91 0.85 5.55; H27 -2.04 1.90 5.80; C28 -2.12 0.25 4.27; H29 -2.42 0.76 3.36; C30 -1.89 -1.16 4.40; H31 -1.95 -1.87 3.58; O32 3.43 -0.83 1.27; Rh(s) 3.59 -2.42 -0.04; Rh(s) 2.23 -0.01 -0.15; Rh(s) 5.05 0.04 0.14; O(l) -1.67 -0.73 1.14; O(l) 1.00 3.79 1.16; O(l) -3.14 1.53 1.18"}}, "notes": ["Some of the clean face's values are from a cell of another width.", "The two faces' tops are bound in unlike ways, so their difference includes a change of path."], "run_times": ["a search for a fragment's layers with the learned potential PET-MAD (133 atoms): 1,316 s on 16 vCPUs (AMD EPYC).", "anneals by molecular dynamics, and relaxations with a learned potential, and not DFT (112 atoms): 91 s on one shared H100.", "relaxations with a learned potential, and not DFT (112 atoms): 1 s on one shared H100.", "rev-vdW-DF2 relaxation of a slab in our DFT code, 5 runs (112 atoms): 83 to 298 s each on 16 vCPUs (AMD EPYC, Intel Xeon).", "rev-vdW-DF2 single point on a slab in our DFT code, with a search for lower electronic states, 4 runs (112 to 144 atoms): 72 to 1,372 s each on 16 vCPUs (AMD EPYC).", "a search for a fragment's poses with the learned potential PET-MAD (131 atoms): 1,422 s on 16 vCPUs (AMD EPYC).", "a search for a step's saddles with the learned potential PET-MAD, 2 runs (132 to 144 atoms): 3,513 to 5,690 s each on 16 vCPUs (AMD EPYC, Intel Xeon).", "a search for a fragment's poses among spectators with the learned potential PET-MAD (143 atoms): 361 s on 16 vCPUs (AMD EPYC).", "rev-vdW-DF2 search for a saddle and its ends in our DFT code, with the learned potential PET-MAD choosing the steps (144 atoms): 3,671 s on 16 vCPUs (Intel Xeon).", "r²SCAN+rVV10 single point on a slab in our DFT code, with a search for lower electronic states, 2 runs (112 to 144 atoms): 408 to 616 s each on 16 vCPUs (AMD EPYC).", "optB88-vdW single point on a slab in our DFT code, with a search for lower electronic states, 2 runs (112 to 144 atoms): 104 to 175 s each on 16 vCPUs (AMD EPYC).", "RPBE single point on a slab in our DFT code, with a search for lower electronic states, 2 runs (112 to 144 atoms): 100 to 223 s each on 16 vCPUs (AMD EPYC, Intel Xeon).", "rev-vdW-DF2 force constants of an adsorbate by finite differences in our DFT code, 6 runs (144 atoms): 1,171 to 2,497 s each on 16 vCPUs (AMD EPYC)."]}